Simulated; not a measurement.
{"title": "Selective deposition: binding and first reactions of Hf(OiPr)₄ [tetraisopropoxohafnium] on amorphous HfO₂ with 6.7 OH per nm²", "notation": "A star marks what is bound to the surface. OiPr is isopropoxo.", "series": [{"series": "Selective deposition: Hf(OiPr)₄ [tetraisopropoxohafnium] on each surface", "what_changes": "the surface"}, {"series": "Selective deposition: each precursor on amorphous HfO₂ with 6.7 OH per nm²", "what_changes": "the precursor"}], "method": {"slab": "The slab was cut from a glass that the learned potential PET-MAD-S 1.6 quenched from the melt, and that r²SCAN+rVV10 relaxed to zero stress. Its lower part is held, and carries three split water molecules. That potential placed the water, and annealed the slab, and r²SCAN+rVV10 then chose among several forms. The cell holds 2 copies of that patch, and the counts and areas in its description are for one. For this record DFT relaxed all but the 98 held atoms of the slab's 210 (Hf₅₆H₂₈O₁₂₆), in a periodic cell of 15.25 by 15.68 Å at 91° (2.39 nm²) that is 35 Å high.", "dft": "Plane-wave PAW DFT, with a cutoff of 540 eV (around which the plane waves fade out), the Γ point alone, Gaussian smearing of 0.01 eV and a dipole correction. Each gas is one molecule in a box, at the same cutoff. Structures were converged on r²SCAN+rVV10's own forces, to 0.03 eV/Å unless a doubt says otherwise, by our optimiser, in which a learned potential only chooses the next point. Each energy is then a single point with a search for lower electronic states, magnetic ones included. The values in HSE06-D3(BJ), optB88-vdW, rev-vdW-DF2 and ωB97M-V are such single points on r²SCAN+rVV10's structures, and not those methods' own minima or saddles.", "search_for_poses": "Poses of the whole molecule were proposed by the learned potential PET-MAD-S 1.6.0 and another learned potential, from 240 starts and by brief heating. DFT relaxed 7 of the lowest. The bound state is the lowest that stayed whole, of those and of the reactions' own starts, and a lower one may exist.", "search_for_reactions": "The sorts of reaction were chosen by rule, from the molecule's groups and the face's sites. Each was searched with the potential PET-MAD (PET-MAD-S 1.6, learned from r²SCAN without spin), with D3(BJ) added, from many docked starts at a few sites of each kind and from the lowest poses, by climbing from half-made bonds and by driving them. A second search with a learned potential proposed further paths. DFT followed the likeliest paths of the likeliest sorts, going by their tops and by how firmly their products are held. A product is its own path's, and a lower one may lie at another site. A saddle has a negative curvature in DFT, and was followed down on both sides. No barrier was searched for between the gas, the bound state and a path's own start. A lower path, or another reaction altogether, may exist.", "warnings": "The optimiser's points go through the program's interface for dynamics, which can warn of a trajectory's energy whenever the search jumps to an unrelated structure. A real change of electronic state at a given structure shows against its single point, and is then listed as a doubt.", "states": "All of these are r²SCAN+rVV10's, unless a key names another method. An atom's number is its place in the cell, and a bonded neighbour is any atom within about 1.3 times the sum of the covalent radii, which at a saddle can be a mere contact. Energies count from the surface before the step, with any arriving gas far away. An imaginary wavenumber is from DFT's curvature along a direction that the optimiser's model gave, so its size is a lower limit. A slab's gap and edges are those of the whole thin slab at its k-points, surface states and underside included, so they aren't the material's own. Where a molecule has no bound empty level, its LUMO is a state of its box. The dipole is the whole cell's, and is positive where its positive end is on top. Lists of vibrations hold the other atoms still, and so can give a smaller imaginary one. Positions are those of the molecule and the atoms that hold it, with the vacuum along +z."}, "known_errors": ["This method's transition states missed our check against measurements: r²SCAN+rVV10 put 18 of 19, mostly of small molecules on silicon and metals, lower against the gas than experiments do, and was off by 0.38 eV on average (76% of their mean size, or 3.7 decades in a rate at 250 °C), and rev-vdW-DF2 by 0.30 eV (59%). A second check judged r²SCAN+rVV10's mean errors by pass marks that we fixed beforehand. Its measurements are mostly of small molecules, and its desorptions mostly of weakly bound ones, near 200 K. The 55 free-energy barriers to desorption from metals were 22% off, mostly too high, which passes, but is no better than guessing one value for all (rev-vdW-DF2 was 30% off, mostly too low, and misses). Without Au and Ag r²SCAN+rVV10's error is 32%, which would miss. The 31 on bare oxides and graphite were 18% off, which passes (rev-vdW-DF2 was 29% off, and misses). The 20 prefactors of desorption were 1.5 decades off, mostly too high, which only just passes, but is no better than guessing one value for all. The 16 free-energy barriers to a first reaction on metals were 26% off, mostly too low, which misses (rev-vdW-DF2 was 26% off, mostly too low, and misses). The 14 free-energy barriers to a layer's decomposition on metals were 51% off, mostly too high, which misses, and is no better than guessing one value for all (rev-vdW-DF2 was 50% off, and misses). The worst was four times too high, in a perfect layer that left its fragments no free site, and 3 more layers gave no value. The 10 chances that a precursor reacts at a collision were 4.2 decades off, too high in 8, which misses, and is no better than guessing one value for all (rev-vdW-DF2 was 4.0 decades off, too high in 8, and misses). About half of those references are our estimates from the dose that saturates a face, whereas the calculation is for its best site. The 12 chances that H₂ or CH₄ reacts at a collision with a metal were 1.6 decades off, too high in 12, which passes (rev-vdW-DF2 was 1.0 decades off, too high in 10, and passes). The 43 full layers' densities were 27% off, which misses. On metals the outcome was right for 42 of 43 molecules that react on heating, and 18 of 27 that leave whole, which misses. Another 5 of its slowest cases hadn't ended. No rate was checked for a precursor of Mo, Ru or Hf, on a native oxide, or for any precursor on a layer.", "In r²SCAN+rVV10, 39 bound states moved by 0.02 eV on average (1% of the binding), and by 0.2 eV at most. The tops of 34 fastest reactions moved by 0.11 eV (11% of the barrier): four were lower by 0.1 to 0.5 eV, and three were higher, the worst by 0.8 and 1.2 eV. Once a slower reaction's top fell by 0.5 eV, which made it the fastest. Both searches share their potentials and their rules for sites, so they can miss the same path.", "Outside the rates, energies are electronic ones, extrapolated to no smearing, with no zero-point, thermal or entropy terms and no spin–orbit coupling. They hold for this slab and coverage, and the slab's size wasn't varied for this case.", "The face is one ideal slab, without steps, defects or impurities other than any that its description names, and it carries one such molecule in each cell.", "These are calculated steps on ideal slabs, and no forecast of whether or where a film grows, even where the methods agree. A rule that we built on such steps called 22 of 50 published cases of selective deposition rightly (44%), where always saying “no selectivity” gets 25."], "doubts": ["This is one patch of 1.2 nm² of one glass, whose sites differ from each other and from other patches'."], "binding": {"value": {"quantity": "adsorption energy, which is negative where it binds. With its sign turned it's the barrier to desorption, if none lies in the way of adsorption", "eV": {"r²SCAN+rVV10": -3.46, "HSE06-D3(BJ)": -3.51, "optB88-vdW": -3.36, "rev-vdW-DF2": -2.86, "ωB97M-V": -3.6}, "agreement": "The slab's 5 methods with dispersion agree on the sign, and span 0.74 eV, or 21% of r²SCAN+rVV10's value."}, "relaxed_poses_above_the_lowest_in_r²SCAN+rVV10_eV": "0.00, 0.05, 0.05, 0.11, 0.13, 0.26, 0.26. These are the relaxations' own energies, before any search for a lower magnetic state.", "held_by": "2 bonds between its Hf and the face's O, 1 bond between its O and the face's Hf and 2 hydrogen bonds between its O and the face's H", "shortest_distances_Å": {"its Hf to the face's O": 2.16, "its O to the face's Hf": 2.18, "its O to the face's H": 1.6}, "its_most_stretched_bond": "Hf–O, by 11%", "states": {"the surface alone": {"bonded_neighbours_Å": {"Hf141": "O199 2.00, O111 2.04, O159 2.06, O139 2.12, O133 2.20, O121 2.25", "O199": "H201 0.97, Hf141 2.00"}, "bader_charges_e": {"Hf141": 2.71, "O199": -1.28}, "gap_eV": {"r²SCAN+rVV10": 4.28, "HSE06-D3(BJ)": 5.3}, "band_edges_from_the_vacuum_eV": {"r²SCAN+rVV10": {"highest_filled": -5.68, "lowest_empty": -1.39}, "HSE06-D3(BJ)": {"highest_filled": -6.37, "lowest_empty": -1.07}}, "dipole_e_Å": 0.91}, "the free molecule": {"bonded_neighbours_Å": {"Hf211": "O226 1.92, O237 1.92, O248 1.92, O215 1.92", "O226": "C224 1.40, Hf211 1.92"}, "bader_charges_e": {"Hf211": 2.64, "O226": -1.27}, "homo_lumo_gap_eV": {"r²SCAN+rVV10": 5.94, "HSE06-D3(BJ)": 6.44}}, "the bound molecule": {"bonded_neighbours_Å": {"Hf141": "O159 2.07, O111 2.08, O139 2.14, O199 2.15, O226 2.18, O133 2.23, O121 2.24", "O199": "H201 0.96, Hf141 2.15, Hf211 2.16", "Hf211": "O215 1.94, O237 2.02, O248 2.04, O226 2.14, O199 2.16, O205 2.24", "O226": "C224 1.44, Hf211 2.14, Hf141 2.18"}, "bader_charges_e": {"Hf141": 2.76, "O199": -1.31, "Hf211": 2.74, "O226": -1.26, "sum over the atoms from the gas": 0.02}, "gap_eV": {"r²SCAN+rVV10": 4.28, "HSE06-D3(BJ)": 5.31}, "dipole_e_Å": 1.15}}, "vibrations": {"method": "r²SCAN+rVV10, harmonic, with imaginary wavenumbers written as negative", "moving_atoms": "C12H32HfO6", "zero_point_energy_less_the_reactants_eV": 0.08, "wavenumbers_per_cm": [3807, 3775, 3115, 3110, 3107, 3102, 3101, 3100, 3099, 3093, 3092, 3090, 3089, 3088, 3088, 3086, 3081, 3077, 3020, 3018, 3014, 3013, 3011, 3010, 3009, 3009, 3003, 2954, 2938, 2936, 2889, 2788, 1511, 1502, 1500, 1498, 1488, 1485, 1484, 1481, 1481, 1479, 1473, 1472, 1470, 1470, 1469, 1467, 1397, 1394, 1392, 1390, 1378, 1376, 1376, 1375, 1374, 1366, 1360, 1357, 1354, 1353, 1350, 1343, 1194, 1191, 1185, 1182, 1174, 1168, 1164, 1147, 1145, 1144, 1138, 1130, 1127, 1068, 1037, 1020, 986, 958, 954, 941, 933, 932, 929, 924, 918, 916, 914, 906, 855, 850, 844, 840, 839, 756, 583, 557, 552, 549, 489, 474, 458, 452, 446, 440, 437, 434, 416, 414, 404, 389, 386, 328, 324, 314, 300, 292, 284, 274, 272, 268, 260, 254, 250, 236, 228, 226, 219, 210, 190, 182, 171, 159, 132, 124, 121, 104, 99, 91, 86, 83, 80, 76, 67, 62, 58, 43, 40, 31, 26]}, "positions_Å": "O111 9.30 15.71 13.49; O121 8.85 13.11 14.80; O133 11.49 16.21 14.88; O139 7.52 15.17 15.83; Hf141 9.63 15.11 15.45; O159 11.21 13.78 15.55; O199 9.37 16.95 16.52; H201 9.17 17.78 16.08; O205 7.12 15.89 18.49; Hf211 9.26 16.55 18.64; C212 7.58 15.59 22.06; C213 9.09 15.68 21.83; C214 9.81 14.44 22.33; O215 9.34 15.89 20.46; H216 7.35 15.47 23.12; H217 7.17 14.74 21.51; H218 7.09 16.50 21.70; H219 9.47 16.55 22.38; H220 9.45 13.55 21.82; H221 9.65 14.31 23.40; H222 10.88 14.53 22.15; C223 11.04 13.25 18.93; C224 9.78 13.38 18.10; C225 8.51 12.95 18.80; O226 9.66 14.72 17.60; H227 11.92 13.46 18.32; H228 11.14 12.23 19.33; H229 11.01 13.94 19.77; H230 9.90 12.72 17.23; H231 7.68 13.01 18.10; H232 8.30 13.60 19.66; H233 8.60 11.92 19.15; C234 13.27 16.53 19.16; C235 12.14 17.38 19.71; C236 12.60 18.80 20.03; O237 11.08 17.42 18.76; H238 13.69 16.99 18.26; H239 12.92 15.53 18.91; H240 14.08 16.44 19.90; H241 11.75 16.91 20.63; H242 13.36 18.78 20.81; H243 13.03 19.25 19.13; H244 11.76 19.41 20.36; C245 8.91 19.28 21.03; C246 8.62 19.51 19.56; C247 7.51 20.54 19.36; O248 8.24 18.29 18.94; H249 9.70 18.53 21.15; H250 8.02 18.92 21.54; H251 9.24 20.21 21.51; H252 9.54 19.87 19.07; H253 7.80 21.51 19.77; H254 6.61 20.21 19.88; H255 7.26 20.66 18.31"}, "reactions": [{"sort": "exchange of its OiPr with the face's O–H", "equation": "O–H* + Hf(OiPr)₄ → O–Hf(OiPr)₃* + iPrOH", "reacting_bonds": {"where_the_path's_search_began": "at an OH bonded to one Hf, with that group's own hydrogen", "bonds_to_form": ["H207–O215", "Hf211–O205"], "bonds_to_break": ["O205–H207"], "bonds_free_to_break_or_stay": ["Hf211–O215"]}, "outcome": "One saddle was found on the path. The product has a lower form, which a learned potential found and DFT relaxed, and the way to it wasn't calculated.", "values": [{"quantity": "barrier, from the bound molecule to the highest saddle", "eV": {"r²SCAN+rVV10": 0.78, "HSE06-D3(BJ)": 0.81, "optB88-vdW": 0.77, "rev-vdW-DF2": 0.74, "ωB97M-V": 0.86}, "agreement": "The slab's 5 methods with dispersion span 0.12 eV, or 15% of r²SCAN+rVV10's value."}, {"quantity": "energy of the highest saddle, from the reactants apart", "eV": {"r²SCAN+rVV10": -2.68, "HSE06-D3(BJ)": -2.7, "optB88-vdW": -2.59, "rev-vdW-DF2": -2.12, "ωB97M-V": -2.74}, "agreement": "The slab's 5 methods with dispersion agree on the sign, and span 0.62 eV, or 23% of r²SCAN+rVV10's value."}, {"quantity": "reaction energy with all the products on the surface, from the reactants apart", "eV": {"r²SCAN+rVV10": -2.82, "HSE06-D3(BJ)": -2.83, "optB88-vdW": -2.73, "rev-vdW-DF2": -2.24, "ωB97M-V": -2.95}, "agreement": "The slab's 5 methods with dispersion agree on the sign, and span 0.71 eV, or 25% of r²SCAN+rVV10's value."}, {"quantity": "reaction energy with the by-product in the gas, from the reactants apart", "eV": {"r²SCAN+rVV10": -1.94, "HSE06-D3(BJ)": -2.01, "optB88-vdW": -1.84, "rev-vdW-DF2": -1.5, "ωB97M-V": -2.01}, "agreement": "The slab's 5 methods with dispersion agree on the sign, and span 0.51 eV, or 26% of r²SCAN+rVV10's value."}, {"quantity": "the same, with the product in its settled form", "eV": {"r²SCAN+rVV10": -2.05, "HSE06-D3(BJ)": -2.12, "optB88-vdW": -1.95, "rev-vdW-DF2": -1.64, "ωB97M-V": -2.12}, "agreement": "The slab's 5 methods with dispersion agree on the sign, and span 0.48 eV, or 23% of r²SCAN+rVV10's value."}, {"quantity": "desorption energy of the by-product, which includes the surface's relaxation afterwards, with no barrier searched for", "eV": {"r²SCAN+rVV10": 0.87, "HSE06-D3(BJ)": 0.81, "optB88-vdW": 0.89, "rev-vdW-DF2": 0.74, "ωB97M-V": 0.94}, "agreement": "The slab's 5 methods with dispersion agree on the sign, and span 0.20 eV, or 23% of r²SCAN+rVV10's value."}], "states": [{"state": "the path's start", "is": "a minimum", "energy_eV": -3.46, "lengths_Å": {"H207–O215": 2.92, "Hf211–O205": 2.24, "O205–H207": 0.96, "Hf211–O215": 1.94}, "bonded_neighbours_Å": {"O205": "H207 0.96, Hf109 2.14, Hf211 2.24", "H207": "O205 0.96", "Hf211": "O215 1.94, O237 2.02, O248 2.04, O226 2.14, O199 2.16, O205 2.24", "O215": "C213 1.40, Hf211 1.94"}, "bader_charges_e": {"O205": -1.28, "H207": 0.57, "Hf211": 2.74, "O215": -1.25, "sum over the atoms from the gas": 0.02}, "gap_eV": {"r²SCAN+rVV10": 4.28, "HSE06-D3(BJ)": 5.3}, "dipole_e_Å": 1.16, "other_bonds_since_the_reactants": "Hf141–O226 and O199–Hf211 formed"}, {"state": "the saddle", "is": "a saddle", "energy_eV": -2.68, "lengths_Å": {"H207–O215": 1.17, "Hf211–O205": 2.12, "O205–H207": 1.26, "Hf211–O215": 2.18}, "angles_deg": {"O205–H207–O215": 143, "Hf211–O215–H207": 75, "H207–O205–Hf211": 76, "O215–Hf211–O205": 65}, "imaginary_wavenumber_per_cm": 829, "bonded_neighbours_Å": {"O205": "Hf109 2.00, Hf211 2.12", "H207": "O215 1.17, Hf211 2.20", "Hf211": "O237 1.93, O248 1.99, O205 2.12, O199 2.14, O226 2.17, O215 2.18, H207 2.20", "O215": "H207 1.17, C213 1.43, Hf211 2.18"}, "bader_charges_e": {"O205": -1.33, "H207": 0.63, "Hf211": 2.72, "O215": -1.24}, "gap_eV": {"r²SCAN+rVV10": 4.25, "HSE06-D3(BJ)": 5.25}, "dipole_e_Å": 1.14, "other_bonds_since_the_reactants": "Hf141–O226 and O199–Hf211 formed"}, {"state": "the path's end", "is": "a minimum", "energy_eV": -2.82, "lengths_Å": {"H207–O215": 0.98, "Hf211–O205": 2.02, "O205–H207": 1.88, "Hf211–O215": 2.28}, "bonded_neighbours_Å": {"O205": "Hf109 1.98, Hf211 2.02", "H207": "O215 0.98", "Hf211": "O237 1.96, O248 2.00, O205 2.02, O199 2.13, O226 2.18, O215 2.28", "O215": "H207 0.98, C213 1.46, Hf211 2.28"}, "bader_charges_e": {"O205": -1.32, "H207": 0.62, "Hf211": 2.72, "O215": -1.2}, "gap_eV": {"r²SCAN+rVV10": 4.25, "HSE06-D3(BJ)": 5.19}, "dipole_e_Å": 1.45, "other_bonds_since_the_reactants": "Hf141–O226 and O199–Hf211 formed"}, {"state": "the surface after the step", "is": "a minimum", "lengths_Å": {"Hf211–O205": 1.92}, "bonded_neighbours_Å": {"O205": "Hf211 1.92, Hf109 2.01", "Hf211": "O205 1.92, O237 1.95, O248 2.01, O199 2.13, O226 2.17"}, "bader_charges_e": {"O205": -1.27, "Hf211": 2.65}, "gap_eV": {"r²SCAN+rVV10": 4.25, "HSE06-D3(BJ)": 5.27}, "band_edges_from_the_vacuum_eV": {"r²SCAN+rVV10": {"highest_filled": -5.69, "lowest_empty": -1.44}, "HSE06-D3(BJ)": {"highest_filled": -6.39, "lowest_empty": -1.12}}, "dipole_e_Å": 0.86, "other_bonds_since_the_reactants": "Hf141–O226 and O199–Hf211 formed"}, {"state": "the leaving gas", "is": "a molecule of C₃H₈O", "lengths_Å": {"H207–O215": 0.96}, "bonded_neighbours_Å": {"H207": "O215 0.96", "O215": "H207 0.96, C213 1.43"}, "bader_charges_e": {"H207": 0.55, "O215": -1.11}, "homo_lumo_gap_eV": {"r²SCAN+rVV10": 6.31, "HSE06-D3(BJ)": 6.9}}, {"state": "the settled product", "bonded_neighbours_Å": {"O205": "Hf211 1.90, Hf109 2.01", "Hf211": "O205 1.90, O237 1.92, O248 2.01, O226 2.14, O199 2.17"}, "bader_charges_e": {"O205": -1.27, "Hf211": 2.65}, "gap_eV": {"r²SCAN+rVV10": 4.26, "HSE06-D3(BJ)": 5.29}, "dipole_e_Å": 1.06}], "vibrations_at_its_top": {"method": "r²SCAN+rVV10, harmonic, with imaginary wavenumbers written as negative", "moving_atoms": "C12H31HfO6", "zero_point_energy_less_the_reactants_eV": 0.02, "wavenumbers_per_cm": [3739, 3277, 3116, 3113, 3106, 3105, 3101, 3101, 3098, 3097, 3095, 3092, 3090, 3089, 3088, 3088, 3082, 3077, 3021, 3020, 3017, 3015, 3014, 3014, 3010, 3007, 3003, 2987, 2955, 2948, 1803, 1513, 1502, 1500, 1497, 1489, 1487, 1486, 1484, 1481, 1479, 1477, 1474, 1473, 1472, 1469, 1462, 1401, 1396, 1395, 1387, 1384, 1380, 1378, 1375, 1374, 1367, 1364, 1358, 1358, 1350, 1348, 1347, 1216, 1198, 1189, 1182, 1180, 1168, 1156, 1150, 1147, 1146, 1143, 1135, 1129, 1038, 1018, 988, 977, 954, 939, 938, 932, 930, 928, 923, 920, 919, 861, 856, 849, 837, 823, 745, 732, 569, 564, 553, 547, 540, 498, 467, 465, 450, 447, 423, 418, 409, 405, 396, 385, 375, 327, 305, 299, 290, 285, 272, 270, 263, 262, 258, 248, 241, 240, 229, 213, 193, 184, 173, 142, 137, 125, 110, 104, 102, 95, 88, 85, 78, 75, 66, 58, 53, 38, 34, 30, 26, -828]}, "positions_Å": {"the saddle": "Hf109 6.23 0.28 16.81; Hf141 9.97 -0.57 15.47; O199 9.80 1.31 16.65; O205 7.35 0.17 18.46; H207 7.63 -0.16 19.64; Hf211 9.38 0.75 18.68; C212 7.04 0.96 21.86; C213 8.34 0.20 21.74; C214 8.42 -0.99 22.68; O215 8.51 -0.26 20.40; H216 6.92 1.38 22.86; H217 6.19 0.29 21.68; H218 7.00 1.77 21.13; H219 9.18 0.88 21.96; H220 7.61 -1.68 22.47; H221 8.34 -0.66 23.72; H222 9.37 -1.52 22.56; C223 10.85 -2.49 19.32; C224 9.99 -2.40 18.07; C225 8.60 -2.98 18.27; O226 9.92 -1.05 17.59; H227 11.86 -2.15 19.11; H228 10.91 -3.53 19.65; H229 10.42 -1.90 20.12; H230 10.49 -2.99 17.29; H231 8.00 -2.84 17.36; H232 8.10 -2.48 19.11; H233 8.66 -4.04 18.49; C234 13.31 0.39 18.67; C235 12.44 0.63 19.90; C236 12.99 1.77 20.75; O237 11.13 0.93 19.49; H238 13.40 1.32 18.10; H239 12.85 -0.37 18.03; H240 14.31 0.05 18.95; H241 12.42 -0.28 20.51; H242 12.97 2.70 20.17; H243 12.38 1.91 21.64; H244 14.01 1.57 21.06; C245 9.57 3.74 20.99; C246 9.14 3.86 19.54; C247 8.01 4.86 19.37; O248 8.72 2.60 19.05; H249 9.96 4.69 21.36; H250 10.36 2.99 21.09; H251 8.72 3.45 21.61; H252 10.01 4.19 18.95; H253 7.68 4.92 18.33; H254 8.33 5.86 19.70; H255 7.16 4.56 19.99", "the surface after the step": "Hf109 6.21 0.28 16.82; Hf141 9.98 -0.57 15.46; O199 9.84 1.32 16.64; O205 7.31 0.15 18.50; Hf211 9.13 0.76 18.57; C223 10.82 -2.53 19.27; C224 9.95 -2.38 18.04; C225 8.55 -2.90 18.25; O226 9.93 -1.01 17.59; H227 11.82 -2.13 19.09; H228 10.92 -3.59 19.52; H229 10.38 -2.02 20.13; H230 10.42 -2.96 17.24; H231 7.95 -2.76 17.35; H232 8.07 -2.38 19.09; H233 8.58 -3.97 18.49; C234 12.31 0.96 19.49; C235 11.44 0.50 20.65; C236 11.58 1.42 21.85; O237 10.09 0.43 20.24; H238 12.04 1.98 19.19; H239 12.21 0.29 18.63; H240 13.37 0.98 19.76; H241 11.75 -0.51 20.95; H242 11.35 2.45 21.57; H243 10.89 1.12 22.64; H244 12.60 1.39 22.24; C245 8.37 3.31 21.16; C246 8.64 3.79 19.74; C247 7.57 4.78 19.30; O248 8.70 2.70 18.85; H249 8.40 4.14 21.87; H250 9.10 2.56 21.46; H251 7.38 2.85 21.20; H252 9.62 4.30 19.72; H253 7.67 5.05 18.24; H254 7.60 5.68 19.90; H255 6.58 4.33 19.42"}}, {"sort": "scission of its Hf–OiPr bond", "equation": "Hf(OiPr)₄ → Hf(OiPr)₃* + OiPr*", "reacting_bonds": {"where_the_path's_search_began": "with the molecule's Hf brought to an OH bonded to one Hf, and its O to a Hf atom bonded to six O", "bonds_to_form": ["Hf211–O199", "O226–Hf146"], "bonds_to_break": ["Hf211–O226"]}, "outcome": "One saddle was found on the path.", "doubts": ["Some of these results are doubtful; see the notes after them."], "values": [{"quantity": "barrier, from the bound molecule to the highest saddle", "eV": {"r²SCAN+rVV10": 1.53, "HSE06-D3(BJ)": 1.56, "optB88-vdW": 1.53, "rev-vdW-DF2": 1.54, "ωB97M-V": 1.57}, "agreement": "The slab's 5 methods with dispersion span 0.04 eV, or 3% of r²SCAN+rVV10's value."}, {"quantity": "energy of the highest saddle, from the reactants apart", "eV": {"r²SCAN+rVV10": -1.94, "HSE06-D3(BJ)": -1.94, "optB88-vdW": -1.84, "rev-vdW-DF2": -1.32, "ωB97M-V": -2.03}, "agreement": "The slab's 5 methods with dispersion agree on the sign, and span 0.71 eV, or 37% of r²SCAN+rVV10's value."}, {"quantity": "reaction energy with all the products on the surface, from the reactants apart", "eV": {"r²SCAN+rVV10": -2.81, "HSE06-D3(BJ)": -2.95, "optB88-vdW": -2.73, "rev-vdW-DF2": -2.22, "ωB97M-V": -2.9}, "agreement": "The slab's 5 methods with dispersion agree on the sign, and span 0.73 eV, or 26% of r²SCAN+rVV10's value."}], "states": [{"state": "the saddle", "is": "a saddle", "energy_eV": -1.94, "lengths_Å": {"Hf211–O199": 2.09, "O226–Hf146": 2.23, "Hf211–O226": 3.26}, "angles_deg": {"O226–Hf211–O199": 64, "Hf211–O226–Hf146": 124}, "imaginary_wavenumber_per_cm": 69, "bonded_neighbours_Å": {"Hf146": "O117 2.03, O151 2.10, O126 2.12, O153 2.16, O226 2.23, O133 2.25, O132 2.40", "O199": "H201 0.97, Hf211 2.09, Hf141 2.16", "Hf211": "O237 1.93, O248 1.95, O205 2.09, O199 2.09, O215 2.09", "O226": "C224 1.40, Hf146 2.23"}, "bader_charges_e": {"Hf146": 2.7, "O199": -1.3, "Hf211": 2.71, "O226": -1.23, "sum over the atoms from the gas": -0.03}, "gap_eV": {"r²SCAN+rVV10": 4.07, "HSE06-D3(BJ)": 4.98}, "dipole_e_Å": 1.49, "other_bonds_since_the_reactants": "Hf48–O102, Hf141–O215 and O205–Hf211 formed, and O102–Hf110 parted"}, {"state": "the path's end", "is": "a minimum", "energy_eV": -2.81, "lengths_Å": {"Hf211–O199": 2.03, "O226–Hf146": 2.05, "Hf211–O226": 5.5}, "bonded_neighbours_Å": {"Hf146": "O226 2.05, O126 2.06, O117 2.08, O151 2.08, O153 2.22, O132 2.26, O133 2.38", "O199": "H201 0.99, Hf211 2.03, Hf141 2.18", "Hf211": "O237 1.91, O248 1.98, O199 2.03, O205 2.08, O215 2.11", "O226": "C224 1.40, Hf146 2.05"}, "bader_charges_e": {"Hf146": 2.72, "O199": -1.33, "Hf211": 2.69, "O226": -1.26, "sum over the atoms from the gas": -0.03}, "gap_eV": {"r²SCAN+rVV10": 4.21, "HSE06-D3(BJ)": 5.09}, "dipole_e_Å": 1.41, "other_bonds_since_the_reactants": "Hf141–O215 and O205–Hf211 formed"}], "notes_on_the_results": {"doubts": ["By the saddle, Hf48–O102 formed, and O102–Hf110 parted too. The energies include that.", "At the saddle none of the step's own bonds is clearly forming or breaking: each is either well beyond a bond's length or little changed by the unstable mode, in which H209 moves most. So it's either a very loose saddle or that of another motion on the way, such as a group's turning. Values that rest on it are this path's, and a better path may lie lower."]}}], "rates": {"about": "Rates are by transition-state theory, from each named method's energies on r²SCAN+rVV10's structures, with a value for each temperature. The spread is the range of the methods' logarithms. rev-vdW-DF2 and optB88-vdW are close kin, so their agreement shows little. Gases are ideal, with their translation, rigid rotation, symmetry number and spin. Calculated vibrations are r²SCAN+rVV10's harmonic ones, of the whole molecule and of the surface's light atoms that it engages. A small imaginary one counts as real, and any under 50 cm⁻¹ is raised to that. Estimated vibrations come from a rule of ours, which turns a gas's rigid motions into soft vibrations and is fitted to calculated ones, so their prefactors are only typical ones. On 919 calculated states, most of them outside that fit, it misses the free energy's thermal part by 12% on average (about 13-fold in a rate at 280 °C), and by far more with bulky ligands, so it's shifted to match a like calculated state where there is one. Every site is taken to cover 0.2 nm², to match the calculated one, to ignore its neighbours and to trap each molecule that strikes it while it's empty. Desorption follows from that by detailed balance. “At once” marks a constant over kT/h, about 10¹³ s⁻¹, where this theory fails and no spread is given. A reaction's rate is how fast an unreacted site is converted for good, if that were its only reaction. A product can fall back until its by-product leaves, or until a further step uses it up, which is assumed to take a second. Only the time that a site spends unreacted is counted, so a rate can exceed that step's. The rate includes the wait for a molecule, so it can't exceed the collisions, and methods that all reach that limit may still differ on the barrier. Tunnelling, other conformers and a weakly bound molecule's free gliding are left out, so the spread isn't the whole error. These are single steps on an ideal face, and not rates of growth.", "celsius": [150, 250, 350, 450], "gas_pressure_Pa": 10, "log10_collisions_with_a_site_per_second": [4.1, 4.1, 4.0, 4.0], "the_whole_molecule": {"vibrations": "calculated", "entropy_of_adsorption_J_per_mol_K_at_250_C_and_1_bar": -299, "desorption": {"log10_prefactor_per_second_at_250_C": 23.5, "arrhenius_activation_energy_eV_at_250_C": {"r²SCAN+rVV10": 3.4, "rev-vdW-DF2": 2.8, "optB88-vdW": 3.3, "HSE06-D3(BJ)": 3.44, "ωB97M-V": 3.54}, "log10_rate_constant_per_second": {"r²SCAN+rVV10": [-17.0, -9.3, -4.0, -0.3], "rev-vdW-DF2": [-9.9, -3.5, 0.8, 3.9], "optB88-vdW": [-15.8, -8.3, -3.2, 0.5], "HSE06-D3(BJ)": [-17.6, -9.7, -4.4, -0.6], "ωB97M-V": [-18.7, -10.6, -5.2, -1.2], "spread": [8.8, 7.1, 6.0, 5.1]}}, "log10_share_of_sites_taken_if_it_did_not_react": {"r²SCAN+rVV10": [0.0, 0.0, 0.0, 0.0], "rev-vdW-DF2": [0.0, 0.0, 0.0, -0.3], "optB88-vdW": [0.0, 0.0, 0.0, 0.0], "HSE06-D3(BJ)": [0.0, 0.0, 0.0, 0.0], "ωB97M-V": [0.0, 0.0, 0.0, 0.0], "spread": [0.0, 0.0, 0.0, 0.3]}}, "reactions": [{"equation": "O–H* + Hf(OiPr)₄ → O–Hf(OiPr)₃* + iPrOH", "vibrations": "calculated", "over_its_transition_state_from_the_bound_molecule": {"log10_prefactor_per_second_at_250_C": 12.7, "arrhenius_activation_energy_eV_at_250_C": {"r²SCAN+rVV10": 0.73, "rev-vdW-DF2": 0.68, "optB88-vdW": 0.72, "HSE06-D3(BJ)": 0.75, "ωB97M-V": 0.81}, "log10_rate_constant_per_second": {"r²SCAN+rVV10": [4.1, 5.7, 6.8, 7.7], "rev-vdW-DF2": [4.6, 6.2, 7.2, 8.0], "optB88-vdW": [4.2, 5.8, 6.9, 7.7], "HSE06-D3(BJ)": [3.8, 5.5, 6.6, 7.5], "ωB97M-V": [3.1, 5.0, 6.2, 7.1], "spread": [1.5, 1.2, 1.0, 0.9]}}, "log10_reverse_rate_constant_per_second": {"r²SCAN+rVV10": [12.7, 12.7, 12.8, 12.8], "rev-vdW-DF2": ["at once", 13.0, 13.0, 13.0], "optB88-vdW": [12.7, 12.7, 12.8, 12.8], "HSE06-D3(BJ)": [12.8, 12.8, 12.8, 12.9], "ωB97M-V": [11.8, 12.0, 12.2, 12.3], "spread": [null, 1.0, 0.8, 0.7]}, "desorption_of_its_by_product": {"log10_prefactor_per_second_at_250_C": 17.4, "arrhenius_activation_energy_eV_at_250_C": {"r²SCAN+rVV10": 0.76, "rev-vdW-DF2": 0.62, "optB88-vdW": 0.78, "HSE06-D3(BJ)": 0.7, "ωB97M-V": 0.83}, "log10_rate_constant_per_second": {"r²SCAN+rVV10": [8.3, 10.1, 11.2, 12.0], "rev-vdW-DF2": [9.9, 11.4, 12.3, 13.0], "optB88-vdW": [8.1, 9.9, 11.1, 11.9], "HSE06-D3(BJ)": [9.0, 10.6, 11.7, 12.4], "ωB97M-V": [7.5, 9.4, 10.6, 11.5], "spread": [2.4, 2.0, 1.7, 1.5]}}, "log10_chance_that_a_colliding_molecule_reacts_before_it_leaves": {"r²SCAN+rVV10": [0.0, 0.0, 0.0, 0.0], "rev-vdW-DF2": [0.0, 0.0, 0.0, 0.0], "optB88-vdW": [0.0, 0.0, 0.0, 0.0], "HSE06-D3(BJ)": [0.0, 0.0, 0.0, 0.0], "ωB97M-V": [0.0, 0.0, 0.0, 0.0], "spread": [0.0, 0.0, 0.0, 0.0]}, "log10_rate_per_site_per_second_if_it_were_the_only_reaction": {"r²SCAN+rVV10": [-0.3, 3.0, 4.0, 4.0], "rev-vdW-DF2": [1.6, 3.9, 4.0, 4.0], "optB88-vdW": [-0.4, 3.0, 4.0, 4.0], "HSE06-D3(BJ)": [0.0, 3.2, 4.0, 4.0], "ωB97M-V": [-1.2, 2.3, 3.9, 4.0], "spread": [2.8, 1.6, 0.1, 0.0]}}, {"equation": "Hf(OiPr)₄ → Hf(OiPr)₃* + OiPr*", "note": "By r²SCAN+rVV10 at 150 °C its product mostly falls back, so its rate rests on the assumed further step, and would be higher if that is quicker.", "vibrations": "calculated and estimated", "over_its_transition_state_from_the_bound_molecule": {"log10_prefactor_per_second_at_250_C": 12.7, "log10_rate_constant_per_second": {"r²SCAN+rVV10": [-5.4, -2.0, 0.4, 2.1], "rev-vdW-DF2": [-5.7, -2.1, 0.2, 2.0], "optB88-vdW": [-5.4, -2.0, 0.4, 2.1], "HSE06-D3(BJ)": [-5.9, -2.3, 0.1, 1.8], "ωB97M-V": [-6.0, -2.4, 0.0, 1.8], "spread": [0.6, 0.4, 0.4, 0.3]}}, "log10_rate_per_site_per_second_if_it_were_the_only_reaction": {"r²SCAN+rVV10": [-7.6, -6.2, -5.3, -4.6], "rev-vdW-DF2": [-7.4, -6.1, -5.2, -4.8], "optB88-vdW": [-7.3, -6.0, -5.1, -4.5], "HSE06-D3(BJ)": [-6.6, -5.3, -4.5, -3.9], "ωB97M-V": [-8.3, -6.7, -5.7, -5.0], "spread": [1.7, 1.4, 1.2, 1.1]}}]}, "run_times": ["placing of the adsorbate's starts, by geometry alone: 9 s on 4 vCPUs (AMD EPYC).", "relaxations with a learned potential, and not DFT, 2 runs (255 atoms): 3 to 66 s each on one shared H100.", "anneals by molecular dynamics, and relaxations with a learned potential, and not DFT, 4 runs (243 to 255 atoms): 46 to 83 s each on one shared H100.", "search for poses with the learned potential PET-MAD-S 1.6.0 and D3 (255 atoms): 10,067 s on 16 vCPUs (AMD EPYC).", "r²SCAN+rVV10 relaxation, with the learned potential PET-MAD choosing the steps, 18 runs (210 to 255 atoms): 171 to 536 s each on 16 vCPUs (AMD EPYC, Intel Xeon).", "r²SCAN+rVV10 single point, with a search for lower electronic states, 22 runs (210 to 255 atoms): 373 to 1,790 s each on 16 vCPUs (AMD EPYC, Intel Xeon).", "r²SCAN+rVV10 relaxation of a molecule in the DFT code, with the learned potential PET-MAD choosing the steps (45 atoms): 133 s on 16 vCPUs (AMD EPYC).", "r²SCAN+rVV10 single point of a molecule in the DFT code, with a search for lower electronic states (45 atoms): 87 s on 16 vCPUs (AMD EPYC).", "search for the step's paths with the learned potential PET-MAD and D3(BJ), 2 runs (255 atoms): 14,412 to 15,543 s each on 16 vCPUs (AMD EPYC).", "first guesses at the step's saddles with the learned potential PET-MAD and D3(BJ), 2 runs (255 atoms): 1,507 to 2,133 s each on 16 vCPUs (AMD EPYC).", "searches for saddles and their ends with a learned potential, and not DFT, 6 runs (255 atoms): 32 to 609 s each on one shared H100.", "turning groups about their bonds, with no energies, 2 runs: 7 s each on 4 vCPUs (AMD EPYC).", "checks of the proposed structures with the learned potential PET-MAD and D3(BJ), 2 runs (255 atoms): 1,391 to 8,231 s each on 8 vCPUs (AMD EPYC).", "r²SCAN+rVV10 search for saddles and their ends in the DFT code, with the learned potential PET-MAD choosing the steps, 2 runs (255 atoms): 4,055 to 4,358 s each on 16 vCPUs (AMD EPYC).", "r²SCAN+rVV10 relaxation of a molecule in the DFT code, with the learned potential PET-MAD choosing the steps, 2 runs (12 atoms): 19 to 52 s each on 8 vCPUs (AMD EPYC, Intel Xeon).", "r²SCAN+rVV10 single point of a molecule in the DFT code, with a search for lower electronic states, 2 runs (12 atoms): 20 to 57 s each on 8 vCPUs (AMD EPYC, Intel Xeon).", "rev-vdW-DF2 single point, with a search for lower electronic states, 4 runs (210 to 255 atoms): 229 to 562 s each on 16 vCPUs (AMD EPYC, Intel Xeon).", "optB88-vdW single point, with a search for lower electronic states, 4 runs (210 to 255 atoms): 196 to 1,023 s each on 16 vCPUs (AMD EPYC, Intel Xeon).", "HSE06-D3(BJ) single point, with a search for lower electronic states (243 atoms): 56 s on one H100.", "ωB97M-V single point, with a search for lower electronic states (243 atoms): 191 s on one H100.", "rev-vdW-DF2 single point of a molecule in the DFT code, with a search for lower electronic states (45 atoms): 51 s on 16 vCPUs (AMD EPYC).", "optB88-vdW single point of a molecule in the DFT code, with a search for lower electronic states (45 atoms): 54 s on 16 vCPUs (AMD EPYC).", "HSE06-D3(BJ) single point of a molecule in the DFT code, with a search for lower electronic states (45 atoms): 15 s on one H200.", "ωB97M-V single point of a molecule in the DFT code, with a search for lower electronic states (45 atoms): 24 s on one H200.", "rev-vdW-DF2 single point of a molecule in the DFT code, with a search for lower electronic states, 2 runs (12 atoms): 18 to 23 s each on 8 vCPUs (AMD EPYC).", "optB88-vdW single point of a molecule in the DFT code, with a search for lower electronic states, 2 runs (12 atoms): 17 to 25 s each on 8 vCPUs (AMD EPYC).", "HSE06-D3(BJ) single point of a molecule in the DFT code, with a search for lower electronic states, 2 runs (12 atoms): 20 to 25 s each on 8 vCPUs (AMD EPYC).", "ωB97M-V single point of a molecule in the DFT code, with a search for lower electronic states, 2 runs (12 atoms): 51 to 56 s each on 8 vCPUs (AMD EPYC).", "HSE06-D3(BJ) single point, with a search for lower electronic states (210 atoms): 45 s on one H200.", "ωB97M-V single point, with a search for lower electronic states (210 atoms): 153 s on one H200.", "rev-vdW-DF2 single points on 4 structures in the DFT code, with a search for lower electronic states, 2 runs (255 atoms): 956 to 977 s each on 16 vCPUs (AMD EPYC).", "optB88-vdW single points on 4 structures in the DFT code, with a search for lower electronic states, 2 runs (255 atoms): 805 to 887 s each on 16 vCPUs (AMD EPYC).", "HSE06-D3(BJ) single points on 4 structures in the DFT code, with a search for lower electronic states (255 atoms): 212 s on one H100.", "ωB97M-V single points on 4 structures in the DFT code, with a search for lower electronic states (255 atoms): 56,047 s on 32 vCPUs (Intel Xeon).", "rev-vdW-DF2 single points on 3 structures in the DFT code, with a search for lower electronic states (255 atoms): 700 s on 16 vCPUs (AMD EPYC).", "optB88-vdW single points on 3 structures in the DFT code, with a search for lower electronic states (255 atoms): 752 s on 16 vCPUs (AMD EPYC).", "HSE06-D3(BJ) single points on 3 structures in the DFT code, with a search for lower electronic states (255 atoms): 11,222 s on 32 vCPUs (Intel Xeon).", "a run of the DFT code that needed more memory, 3 runs (255 atoms): 2,738 to 24,193 s each on 32 vCPUs (AMD EPYC, Intel Xeon).", "ωB97M-V single points on 3 structures in the DFT code, with a search for lower electronic states (255 atoms): 23,409 s on 60 vCPUs (Intel Xeon).", "r²SCAN+rVV10 search for saddles and their ends in the DFT code, with the learned potential PET-MAD choosing the steps (255 atoms): 3,481 s on 32 vCPUs (Intel Xeon).", "HSE06-D3(BJ) single point, with a search for lower electronic states, 2 runs (243 to 255 atoms): 1,454 to 2,716 s each on 32 vCPUs (AMD EPYC, Intel Xeon).", "ωB97M-V single point, with a search for lower electronic states (243 atoms): 5,588 s on 32 vCPUs (AMD EPYC).", "HSE06-D3(BJ) single points on 4 structures in the DFT code, with a search for lower electronic states (255 atoms): 5,249 s on 32 vCPUs (AMD EPYC).", "ωB97M-V single points on 4 structures in the DFT code, with a search for lower electronic states (255 atoms): 14,194 s on 60 vCPUs (AMD EPYC).", "r²SCAN+rVV10 force constants by finite differences in the DFT code, 19 runs (45 to 255 atoms): 2,015 to 14,665 s each on 16 vCPUs (AMD EPYC, Intel Xeon).", "ωB97M-V single point, with a search for lower electronic states (255 atoms): 3,840 s on 60 vCPUs (AMD EPYC).", "r²SCAN+rVV10 force constants by finite differences in the DFT code (12 atoms): 259 s on 8 vCPUs (AMD EPYC)."]}